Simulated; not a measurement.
{"title": "A matched pair for the selective deposition of Ru: Ru(cymene)(chd), with no inhibitor, on TiSi₂(001) and on SiO₂", "precursor": "Ru(cymene)(chd) [(1,3-cyclohexadiene)(p-cymene)ruthenium]", "co-reactant": "H₂ [hydrogen]", "series": ["Selective deposition: Ru(cymene)(chd) [(1,3-cyclohexadiene)(p-cymene)ruthenium], with no inhibitor, on two surfaces. The first is each member in turn, and the second is amorphous SiO₂ with 4.1 OH per nm²", "Selective deposition: each precursor, with no inhibitor, on two surfaces. The first is bare C54-TiSi₂(001), and the second is amorphous SiO₂ with 4.1 OH per nm²"], "method": "Plane-wave PAW DFT, on periodic slabs. Learned potentials quenched any glass and proposed the poses and paths, and r²SCAN+rVV10 refined the lowest, so it gives the structures, bond lengths and charges. The other functionals' energies are single points on those structures, with hybrids only where the slab has a gap. A lower pose or path may exist, and only a few sorts of first reaction were searched.", "known_errors": "Such calculations failed our test of whether they predict a measured selectivity. A kinetic rule, which we fixed beforehand, turned their energies into a call of growth on one surface, on the other, or with no selectivity. It was right for 22 of 50 published cases (44%), where always saying “no selectivity” is right for 25. Of the 25 selective cases it got 6 and had 3 backwards, and it called 9 of the other 25 selective. Where all the functionals agreed it was right for 19 of 38. On 24 further cases it got 11, as does that same guess. This tests the slabs, the energies and that rule together, and says nothing of any one energy's accuracy. The simpler comparisons of rates that are given here weren't tested themselves, and neither they nor the methods' agreement should be read as a forecast of whether or where a film grows. Each surface is one small, ideal patch, which is taken to stay as it is. A rate is that of the most reactive site that was found, however scarce, so a face with few such sites can seem as reactive as one with many. Steps, grain boundaries, dirt, later reactions, the precursor's decomposition in the gas and the growth of nuclei are left out, so a ratio of first steps' rates isn't a film's selectivity. This method's transition states missed our check against measurements: r²SCAN+rVV10 put 18 of 19, mostly of small molecules on silicon and metals, lower against the gas than experiments do, and was off by 0.38 eV on average (76% of their mean size, or 3.7 decades in a rate at 250 °C), and rev-vdW-DF2 by 0.30 eV (59%). A second check judged r²SCAN+rVV10's mean errors by pass marks that we fixed beforehand. Its measurements are mostly of small molecules, and its desorptions mostly of weakly bound ones, near 200 K. The 55 free-energy barriers to desorption from metals were 22% off, mostly too high, which passes, but is no better than guessing one value for all (rev-vdW-DF2 was 30% off, mostly too low, and misses). Without Au and Ag r²SCAN+rVV10's error is 32%, which would miss. The 31 on bare oxides and graphite were 18% off, which passes (rev-vdW-DF2 was 29% off, and misses). The 20 prefactors of desorption were 1.5 decades off, mostly too high, which only just passes, but is no better than guessing one value for all. The 16 free-energy barriers to a first reaction on metals were 26% off, mostly too low, which misses (rev-vdW-DF2 was 26% off, mostly too low, and misses). The 14 free-energy barriers to a layer's decomposition on metals were 51% off, mostly too high, which misses, and is no better than guessing one value for all (rev-vdW-DF2 was 50% off, and misses). The worst was four times too high, in a perfect layer that left its fragments no free site, and 3 more layers gave no value. The 10 chances that a precursor reacts at a collision were 4.2 decades off, too high in 8, which misses, and is no better than guessing one value for all (rev-vdW-DF2 was 4.0 decades off, too high in 8, and misses). About half of those references are our estimates from the dose that saturates a face, whereas the calculation is for its best site. The 12 chances that H₂ or CH₄ reacts at a collision with a metal were 1.6 decades off, too high in 12, which passes (rev-vdW-DF2 was 1.0 decades off, too high in 10, and passes). The 43 full layers' densities were 27% off, which misses. On metals the outcome was right for 42 of 43 molecules that react on heating, and 18 of 27 that leave whole, which misses. Another 5 of its slowest cases hadn't ended. No rate was checked for a precursor of Mo, Ru or Hf, on a native oxide, or for any precursor on a layer. The TiSi₂(001) slab isn't in its lowest form. The values here count from the slab as it was prepared, unless they say otherwise. We didn't test whether a state has taken a lower form. The SiO₂ slab isn't in its lowest form. The values here count from the slab as it was prepared, unless they say otherwise.", "definitions": "Energies are electronic ones, in eV, with no zero-point term. A binding energy, a top and a reaction energy count from the surface and the molecule apart, and are negative where they lie lower. A reaction's top is its highest saddle, or what stands in for one, and its products may lie higher still. Its barrier is that top above the whole molecule's bound state, as it's given. No barrier was searched between that state and the gas or a path's start, so the desorption barrier is taken as the binding's size. A reaction's values are those of the site where its path was followed, and its product may lie lower at another. A table of the fastest reaction's rates takes each method's own fastest at each temperature. A star marks what is bound to the surface, and ·H a molecule or ligand that has taken up a hydrogen.", "rates": {"about": "Rates are by transition-state theory, from each named method's energies on r²SCAN+rVV10's structures, with a value for each temperature. The spread is the range of the methods' logarithms. rev-vdW-DF2 and optB88-vdW are close kin, so their agreement shows little. Gases are ideal, with their translation, rigid rotation, symmetry number and spin. Calculated vibrations are r²SCAN+rVV10's harmonic ones, of the whole molecule and of the surface's light atoms that it engages. A small imaginary one counts as real, and any under 50 cm⁻¹ is raised to that. Estimated vibrations come from a rule of ours, which turns a gas's rigid motions into soft vibrations and is fitted to calculated ones, so their prefactors are only typical ones. On 919 calculated states, most of them outside that fit, it misses the free energy's thermal part by 12% on average (about 13-fold in a rate at 280 °C), and by far more with bulky ligands, so it's shifted to match a like calculated state where there is one. Where H₂ meets a precursor's fragment, the estimate for a top or an added product is instead the median of the like calculated ones, which misses those by 7% on average. Every site is taken to cover 0.2 nm², to match the calculated one, to ignore its neighbours and to trap each molecule that strikes it while it's empty. Desorption follows from that by detailed balance. “At once” marks a constant over kT/h, about 10¹³ s⁻¹, where this theory fails and no spread is given. A reaction's rate is how fast an unreacted site is converted for good, if that were its only reaction. A product can fall back until its by-product leaves, or until a further step uses it up, which is assumed to take a second. Only the time that a site spends unreacted is counted, so a rate can exceed that step's. An H atom that splits off an arriving molecule on a metal is assumed not to return. The rate includes the wait for a molecule, so it can't exceed the collisions, and methods that all reach that limit may still differ on the barrier. Tunnelling, other conformers and a weakly bound molecule's free gliding are left out, so the spread isn't the whole error. These are single steps on an ideal face, and not rates of growth.", "celsius": [150, 250, 350], "pressures_Pa": {"precursor": 10, "co-reactant": 100}}, "surfaces": {"TiSi₂(001)": {"is": "bare C54-TiSi₂(001)", "note": "This four-layer slab takes a slight (2×1) distortion, which is calculated and not a measured one.", "work_function_eV": {"r²SCAN+rVV10": 3.84}}, "SiO₂": {"is": "amorphous SiO₂ with 4.1 OH per nm²", "note": "This is one patch of 1.5 nm² of one glass, whose sites differ from each other and from other patches'. It has strained small rings, and hollows about 5 Å deep.", "slab's_band_edges_from_the_vacuum_eV": {"r²SCAN+rVV10": {"highest_filled": -8.15, "lowest_empty": -1.93}, "HSE06-D3(BJ)": {"highest_filled": -9.09, "lowest_empty": -1.75}}}}, "precursor_on_the_clean_surfaces": {"TiSi₂(001)": {"cell": "1.57 nm², 96 atoms before the gas, 3×3 k-points and 510 eV", "doubts": ["Some of these results are doubtful; see the notes after them."], "whole_molecule": {"held_by": "2 bonds between its Ru and the face's Si, 3 bonds between its C and the face's Ti and 2 bonds between its H and the face's Ti", "shortest_distances_Å": {"its Ru to the face's Si": 2.38, "its C to the face's Ti": 2.36, "its H to the face's Ti": 1.98}, "its_most_stretched_bond": "Ru–C, by 79%", "bader_charge_of_the_bound_molecule_e": -0.95, "binding_energy_eV": {"r²SCAN+rVV10": -3.04, "rev-vdW-DF2": -2.87, "optB88-vdW": -2.92, "spread": "0.17 eV (6%)"}, "vibrations": "calculated", "desorption": {"log10_prefactor_per_second_at_250_C": 19.7, "log10_rate_constant_per_second": {"r²SCAN+rVV10": [-16.4, -9.5, -4.8], "rev-vdW-DF2": [-14.4, -7.9, -3.5], "optB88-vdW": [-15.0, -8.4, -3.9], "spread": [2.0, 1.6, 1.3]}}}, "fastest_reaction_by_r²SCAN+rVV10_at_250_C": {"equation": "Ru(cymene)(chd) → C₁₆H₂₁Ru* + H*, by C–H scission", "doubts": ["Some of these results are doubtful; see the notes after them."], "sort": "scission of one of its C–H bonds", "lengths_at_its_top_Å": {"C–H, parting": 1.56}, "bader_charge_of_the_gas's_atoms_at_its_end_e": -1.32, "barrier_eV": {"r²SCAN+rVV10": 0.36, "rev-vdW-DF2": 0.37, "optB88-vdW": 0.35, "spread": "0.02 eV (6%)"}, "reaction_energy_eV": {"r²SCAN+rVV10": -3.71, "rev-vdW-DF2": -3.46, "optB88-vdW": -3.61, "spread": "0.25 eV (7%)"}, "vibrations": "calculated", "log10_prefactor_per_second_at_250_C": 13.1, "notes_on_the_results": {"doubts": ["Its reaction energy is that of a lower form of the product, to which no way was calculated."]}}, "other_reactions": [{"equation": "Ru(cymene)(chd) → Ru(cymene)* + chd*, with further changes of bonds", "doubts": ["Some of these results are doubtful; see the notes after them."], "r²SCAN+rVV10": {"reaction_energy_eV": -3.88}, "notes_on_the_results": {"doubts": ["Its saddle is that of one stage of the reaction, and wasn't joined to the reactants and the product, so a higher one may lie on the way.", "Bonds other than its own changed too, and the energies include that.", "On its path the molecule comes near its periodic image, so the values include that contact."]}}, {"equation": "Ru(cymene)(chd) → Ru(chd)* + cymene*", "doubts": ["Its top is the highest structure on the lowest way through all that DFT's search calculated, and may be no true saddle.", "Some of these results are doubtful; see the notes after them."], "r²SCAN+rVV10": {"reaction_energy_eV": -3.48}, "notes_on_the_results": {"doubts": ["Its reaction energy is that of a lower form of the product, to which no way was calculated."]}}], "notes_on_the_results": {"doubts": ["The bound molecule has a bond far longer than in the gas (Ru–C, by 79%), so it's only loosely called whole. Its binding, and the barriers that count from it, are those of a molecule that has already opened or partly come apart."]}}, "SiO₂": {"cell": "1.45 nm², 101 atoms before the gas, 1×1 k-points and 540 eV", "whole_molecule": {"held_by": "no bond or hydrogen bond, going by distances", "shortest_distances_Å": {"its Ru to the face's H": 2.72}, "its_most_stretched_bond": "Ru–C, by 3%", "bader_charge_of_the_bound_molecule_e": 0.1, "binding_energy_eV": {"r²SCAN+rVV10": -1.28, "rev-vdW-DF2": -1.12, "optB88-vdW": -1.56, "HSE06-D3(BJ)": -1.37, "ωB97M-V": -1.41, "spread": "0.44 eV (34%)"}, "vibrations": "calculated", "desorption": {"log10_prefactor_per_second_at_250_C": 19.0, "log10_rate_constant_per_second": {"r²SCAN+rVV10": [5.4, 8.0, 9.8], "rev-vdW-DF2": [7.2, 9.5, 11.0], "optB88-vdW": [2.0, 5.2, 7.4], "HSE06-D3(BJ)": [4.3, 7.1, 9.0], "ωB97M-V": [3.8, 6.8, 8.7], "spread": [5.2, 4.3, 3.6]}}}, "fastest_reaction_by_r²SCAN+rVV10_at_250_C": {"equation": "O–H* + Ru(cymene)(chd) → O–Ru(cymene)(chd·H)*", "doubts": ["Some of these results are doubtful; see the notes after them."], "sort": "addition of the face's O–H to its chd ligand and its Ru", "lengths_at_its_top_Å": {"O–H, parting": 2.16, "H–C, forming": 1.1, "Ru–O, forming": 3.05}, "bader_charge_of_the_gas's_atoms_at_its_end_e": 0.79, "barrier_eV": {"r²SCAN+rVV10": 0.64, "rev-vdW-DF2": 0.65, "optB88-vdW": 0.58, "HSE06-D3(BJ)": 0.71, "ωB97M-V": 0.65, "spread": "0.13 eV (20%)"}, "reaction_energy_eV": {"r²SCAN+rVV10": -1.26, "rev-vdW-DF2": -1.03, "optB88-vdW": -1.51, "HSE06-D3(BJ)": -1.16, "ωB97M-V": -1.32, "spread": "0.48 eV (38%)"}, "vibrations": "calculated", "log10_prefactor_per_second_at_250_C": 12.0, "notes_on_the_results": {"doubts": ["By r²SCAN+rVV10 at 250 °C its product mostly falls back, so its rate rests on the assumed further step, and would be higher if that is quicker.", "Its saddle is very loose, or another motion's."]}}, "other_reactions": [{"equation": "O–H* + Ru(cymene)(chd) → O–Ru(chd)(cymene·H)*", "doubts": ["Some of these results are doubtful; see the notes after them."], "r²SCAN+rVV10": {"reaction_energy_eV": -0.98}, "notes_on_the_results": {"doubts": ["At 250 °C its product mostly falls back.", "A path with a saddle 0.20 eV lower was passed over, for its poorer product or its other stages.", "Its reaction energy is that of a lower form of the product, to which no way was calculated."]}}, {"equation": "Ru(cymene)(chd) → Ru(cymene)* + chd, with further changes of bonds", "doubts": ["Some of these results are doubtful; see the notes after them."], "notes_on_the_results": {"doubts": ["Its saddle is very loose, or another motion's.", "Bonds other than its own changed too, and the energies include that."]}}]}}, "co_reactant_on_the_clean_surface": {"TiSi₂(001)": {"cell": "1.57 nm², 96 atoms before the gas, 3×3 k-points and 510 eV", "whole_molecule": {"held_by": "no bond or hydrogen bond, going by distances", "shortest_distances_Å": {"its H to the face's Ti": 2.03}, "its_most_stretched_bond": "H–H, by 6%", "bader_charge_of_the_bound_molecule_e": -0.09, "binding_energy_eV": {"r²SCAN+rVV10": -0.43, "rev-vdW-DF2": -0.39, "optB88-vdW": -0.37, "spread": "0.06 eV (14%)"}, "vibrations": "calculated", "desorption": {"log10_prefactor_per_second_at_250_C": 14.7, "log10_rate_constant_per_second": {"r²SCAN+rVV10": [10.8, 11.5, 12.0], "rev-vdW-DF2": [11.2, 11.9, 12.3], "optB88-vdW": [11.5, 12.1, 12.5], "spread": [0.7, 0.6, 0.5]}}}, "fastest_reaction_by_r²SCAN+rVV10_at_250_C": {"equation": "H₂ → H* + H*", "doubts": ["Some of these results are doubtful; see the notes after them."], "sort": "scission of its H–H bond", "lengths_at_its_top_Å": {"H–H, parting": 1.29}, "bader_charge_of_the_gas's_atoms_at_its_end_e": -1.39, "barrier_eV": {"r²SCAN+rVV10": 0.38, "rev-vdW-DF2": 0.41, "optB88-vdW": 0.44, "spread": "0.06 eV (16%)"}, "top_eV": {"r²SCAN+rVV10": -0.05, "rev-vdW-DF2": 0.02, "optB88-vdW": 0.07, "spread": "0.12 eV"}, "reaction_energy_eV": {"r²SCAN+rVV10": -0.54, "rev-vdW-DF2": -0.45, "optB88-vdW": -0.41, "spread": "0.13 eV (24%)"}, "vibrations": "calculated", "log10_prefactor_per_second_at_250_C": 12.5, "notes_on_the_results": {"doubts": ["By r²SCAN+rVV10 at 250 °C its H could return within a second, so its rate holds only if that H is carried off."]}}, "log10_rate_of_the_fastest_reaction_per_site_per_second": {"r²SCAN+rVV10": [4.7, 4.5, 4.4], "rev-vdW-DF2": [3.8, 3.8, 3.8], "optB88-vdW": [3.2, 3.3, 3.4], "spread": [1.5, 1.2, 1.0]}}}, "comparison": {"about": "These are calculated steps on ideal slabs, and no forecast of whether or where a film grows, even where the methods agree. A rule that we built on such steps called 22 of 50 published cases of selective deposition rightly (44%), where always saying “no selectivity” gets 25. What follows comes from the same states as the rates above. The precursor's uptake is how often an empty site gains it for at least a second. Where the bound molecule stays that long, every collision is assumed to count, less any that a calculated saddle before that state turns back. Otherwise it's the collisions times the chance of its likeliest reaction that leaves its central atom there. It has a range where a product can fall back or carry that atom off, or where the whole molecule, if it ignored its neighbours, would fill most sites but leaves within a second, as the further step that uses that state up takes a second or no time. Where r²SCAN+rVV10 has a by-product leave within that second, its calculated exit is the further step, and gives no range.", "log10_of_the_precursor's_uptake_on_TiSi₂(001)_over_that_on_SiO₂": {"r²SCAN+rVV10": ["1.3 to 7.1", "2.3 to 9.6", "3.1 to 9.4"], "rev-vdW-DF2": ["3.1 to 9.8", "3.9 to 11.0", "4.4 to 10.2"], "optB88-vdW": ["0.0 to 4.1", "0.0 to 6.6", "0.4 to 6.4"], "spread": [5.7, 4.4, 4.0]}, "at_250_C": "By r²SCAN+rVV10, on TiSi₂(001) the precursor binds by 3.0 eV and stays, and is assumed to be taken up at every collision, which is an upper limit, as any barrier on its way in is left out. On TiSi₂(001) its bound state already has a bond far longer than in the gas, and so is partly reacted. On SiO₂ the precursor is taken up by reacting (O–H* + Ru(cymene)(chd) → O–Ru(cymene)(chd·H)*), at about 10^-5 s⁻¹, or at about 10^2 s⁻¹ if that product, which can fall back, is used up at once. On SiO₂ that reaction may have an easier way than the one that is given, so the rate may be too low. Its calculated uptake is at least tenfold faster on TiSi₂(001) by r²SCAN+rVV10 and rev-vdW-DF2, but left undecided between the two by optB88-vdW."}, "run_times": {"about": "Measured hours of all the calculations that this pair draws on, most of which other records share. A card is a GPU.", "programs": ["dft", "dft", "PET-MAD-S 1.6.0", "dft-python", "simple-dftd3 1.7"], "r²SCAN+rVV10": {"core_hours": 2404.15}, "rev-vdW-DF2": {"core_hours": 57.34}, "optB88-vdW": {"core_hours": 59.5}, "HSE06-D3(BJ)": {"core_hours": 36.95, "card_hours": 0.09}, "ωB97M-V": {"core_hours": 254.81, "card_hours": 0.21}, "searches, and other runs": {"core_hours": 520.9, "card_hours": 0.31}}}